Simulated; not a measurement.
{"formula": "BaTi6O11", "space_group": "Cmc2_1", "property": "Bader charges", "method": {"name": "r²SCAN+U (U = 1.4 eV on Ti), with Bader's analysis of the density", "program": "our DFT code", "known_error": "In our tests on over 100 crystals, our DFT code's and VASP's mean charges of an element differed by 0.01 e in the median, and by about 0.3 e at most, in perchlorates, where our DFT code's match a calculation with all the electrons."}, "notes": ["Sites are numbered by element in the order of the structure's list, and are given only where an element's atoms differ by 0.05 e or more.", "A Bader charge is not an oxidation state: in a salt it's usually smaller, and in an alloy it also counts how the atoms share the space.", "Our own script averages the atoms' charges, and gives any maximum of the density on a bond between two like atoms of a non-metal or metalloid to those atoms.", "The remaining notes are on the crystal's structure and ground state.", "r²SCAN+U can choose the wrong magnetic order, or give one to a crystal that really has none.", "A U can give moments to a compound with one d electron that really has none, as it does the metal SrVO₃, and VO₂, whose ions really pair."], "structure": {"cell": {"a": 11.847, "b": 10.112, "c": 14.194}, "sites": [["Ba", "4a", 0, 0.0724, -0.0043], ["Ba", "4a", 0, 0.4052, 0.1708], ["Ti", "4a", 0, 0.2672, 0.5764], ["Ti", "4a", 0, 0.4097, 0.9107], ["Ti", "8b", 0.1279, 0.1762, 0.7572], ["Ti", "8b", 0.1243, 0.3166, 0.3943], ["Ti", "8b", 0.233, 0.0645, 0.2285], ["Ti", "8b", 0.2423, 0.2525, 0.0749], ["Ti", "8b", 0.2446, 0.4313, 0.9264], ["O", "4a", 0, 0.1298, 0.6745], ["O", "4a", 0, 0.2488, 0.8381], ["O", "4a", 0, 0.2592, 0.3253], ["O", "4a", 0, 0.4109, 0.4817], ["O", "8b", 0.1304, 0.1683, 0.498], ["O", "8b", 0.1241, 0.3371, 1.0016], ["O", "8b", 0.1297, 0.4981, 0.3318], ["O", "8b", 0.1364, 0.1514, 0.1491], ["O", "8b", 0.1373, 0.3407, 0.6605], ["O", "8b", 0.1446, 0.0133, 0.8294], ["O", "8b", 0.2512, 0.1047, 0.6681], ["O", "8b", 0.2432, 0.3984, 0.4844], ["O", "8b", 0.2514, 0.2178, 0.3253]], "relaxed_in": "r²SCAN+U (U = 1.4 eV on Ti)", "starting_structure": "a calculated one from the Materials Project"}, "values": {"mean_charges_e": {"Ba": 1.66, "Ti": 2.13, "O": -1.31}, "charges_of_unlike_sites_e": {"Ti1": 2.01, "Ti2": 2.07, "Ti3": 2.14, "Ti4": 2.05, "Ti5": 2.24, "Ti6": 2.23, "Ti7": 2.08, "O1": -1.28, "O2": -1.32, "O3": -1.22, "O4": -1.37, "O5": -1.38, "O6": -1.33, "O7": -1.36, "O8": -1.2, "O9": -1.36, "O10": -1.27, "O11": -1.3, "O12": -1.3, "O13": -1.35}, "mean_basin_volumes_Å3": {"Ba": 23.2, "Ti": 7.6, "O": 13.1}}, "ground_state": {"method": "r²SCAN+U", "program": "our DFT code", "energy_above_hull_meV_per_atom": 24, "magnetic_order": "antiferromagnetic"}, "run_times": {"this_property": ["Our DFT code, r²SCAN+U single point with Bader charges (72 atoms, 48 k-points, spin-polarised): 12 min on 16 vCPUs (Intel Xeon)."]}}